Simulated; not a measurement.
{"formula": "Sr2Pb2CuFeO6", "space_group": "Pnc2", "property": "magnetocrystalline anisotropy and orbital moments", "method": {"name": "r²SCAN with spin–orbit coupling, in the projected form, by second variation, without the spins' canting", "program": "dft", "known_error": "On insulators with first-row d³ or high-spin d⁵ ions in our tests, it missed the measured anisotropy by up to 0.35 meV per magnetic atom. On eight of those in the DFT code, second variation missed by up to 0.13 meV, which was half of that crystal's measured value, and gave the wrong sign for one with a tiny anisotropy. r²SCAN has no unique form for spins that can tilt. On 60 random magnets with small cells, in the DFT code but with older PAW data and coarser k-meshes, the spin–orbit part in its multicollinear form, which we trust less, differed from the projected form's by a median of 21%, and had the other sign for 6."}, "notes": ["In the calculated order, spins are opposed in all of the Fe–Fe pairs at 3.91 Å and in none at 5.48 Å. The real crystal's pattern can be another.", "With so heavy an element, second variation can be a third off a self-consistent result.", "None of the insulators with first-row d³ or high-spin d⁵ ions that we set against measurement had a measured anisotropy over 0.3 meV per magnetic atom. Where the calculated one was larger, PBE and r²SCAN have differed by as much as a factor of two or three.", "The anisotropy is for 0 K, and includes the dipolar energy. We haven't tested the orbital moments against measurements.", "An element's sites are numbered as they come in the structure.", "The remaining notes are on the crystal's structure and ground state.", "r²SCAN binds monovalent Cu in oxides too weakly against divalent Cu and the metal, by about 0.1 eV for each Cu atom in our test against measurement. So it makes Cu₂O unstable against CuO and Cu, though the real one is stable.", "In our tests on oxides, the gap in r²SCAN with a U missed measured ones by 0.5 eV on average, and was about as often too wide as too narrow.", "With spin–orbit coupling a gap in r²SCAN+U is usually too narrow, so it needn't be nearer the real one than the gap without.", "r²SCAN+U can choose the wrong magnetic order, or give one to a crystal that really has none."], "caution": "The crystal's structure or ground state is in some doubt; see the notes after the results.", "values": {"anisotropy_constant_MJ_per_m3": 0.3, "anisotropy_energy_meV_per_magnetic_atom": 0.35, "easy_axis": "a", "hard_axis": "b", "direction_is_clear_of_the_known_error": true, "orbital_moments_μB": {"spins along a": {"Fe": 0.018, "O2": 0.0}, "spins along c": {"Fe": 0.018, "O2": -0.003}}}, "structure": {"cell": {"a": 12.217, "b": 5.567, "c": 5.482}, "sites": [["Sr", "4c", 0.3577, -0.0005, 0], ["Pb", "4c", 0.1461, 0.0118, 0.4881], ["Cu", "2a", 0, 0, 0.0276], ["Fe", "2b", 0.5, 0, 0.4991], ["O", "4c", 0.1463, 0.0785, 0.0463], ["O", "4c", 0.3226, -0.0085, 0.4992], ["O", "4c", 0.4981, 0.2499, 0.2489]], "relaxed_in": "r²SCAN+U (U = 2.5 eV on Fe)", "starting_structure": "a measured one from the Crystallography Open Database"}, "ground_state": {"method": "r²SCAN+U", "program": "dft", "energy_above_hull_meV_per_atom": 5, "magnetic_order": "antiferromagnetic"}, "notes_on_the_results": {"notes": ["Spin–orbit coupling is added to the collinear state by second variation. In r²SCAN the spin moments within atomic spheres are Fe ±3.75, O2 ±0.05 μB. This calculation leaves out the U, so its moments and gap differ from the ground state's. Without spin–orbit coupling, and on a rough k-mesh, the gap is about 1.4 eV.", "The easiest direction is a. Spins along c cost 0.353 meV per magnetic atom more, and along b, the hardest, 0.493. The barrier between the first two is K = 0.303 MJ/m³, to within about 0.002 from the k-points and their smearing.", "In meV per magnetic atom, the energy along c less that along a is made of +0.320 from spin–orbit coupling in second variation and +0.033 from the dipolar fields between the atoms (without a sample's shape). Half the change in each element's spin–orbit energy is Sr +0.002, Pb +0.174, Cu +0.001, Fe +0.124, O +0.011. That splits what two elements cause together equally between them, and would add up to the first part if second order were exact.", "Orbital moments are means over a site's atoms, projected on orthogonalised (Löwdin) atomic orbitals, in second variation, and positive where parallel to the atom's spin.", "The dipolar part is summed over the spin density of the run without spin–orbit coupling. It leaves out each atom's field on itself, taking an atom to be all the points that lie nearest to it. With touching spheres as the atoms, it would be +0.047 meV per magnetic atom, in place of +0.033.", "In its projected form, r²SCAN sees the spin density only along the direction that is being tested, so a tilt of the spins away from that direction has no exchange field. Symmetry lets the spins cant when they lie along some of these directions. The projected form leaves out the energy of that canting, which can exceed the whole anisotropy, and reverse its sign. Second variation in the multicollinear form, which includes canting but can also give an ion a false anisotropy, above all one of spin ½, would make the whole energy along c less that along a +0.275 meV per magnetic atom, in place of +0.353.", "The finest k-mesh has 144 points, with a smearing of 0.05 eV. The directions are compared by their free energies at that smearing. The PAW data and the cutoff, of 594 eV, are the defaults of the DFT code.", "The remaining notes are on the crystal's structure and ground state.", "The ground state's band edges weren't searched for again with spin–orbit coupling, so its gap with that may be too wide."]}, "run_times": {"this_property": ["r²SCAN single point (48 atoms, 18 k-points, spin-polarised): 81 s on 16 vCPUs (Intel Xeon).", "NumPy and SciPy, dipolar sum over the spin density: 36 s on 16 vCPUs (Intel Xeon).", "r²SCAN single point with force-theorem magnetic anisotropy, continued from the converged state, 3 runs (48 atoms, 18 k-points, spin-polarised): from 2.4 min to 11 min (144-point k-mesh for the non-self-consistent bands) on 16 vCPUs (Intel Xeon), summing to 21 min.", "Together these used 6.2 vCPU-hours."]}}